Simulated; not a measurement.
{"formula": "RuIr5", "space_group": "P4/mmm", "property": "Mössbauer parameters", "of": {"nucleus": "99Ru"}, "method": {"name": "r²SCAN", "program": "dft", "known_error": "In our tests its isomer shifts missed 11 measured ones by 0.06 mm/s on average, of a range of 1.9."}, "notes": ["The parameters are for atoms at rest. Velocities are for the γ ray of 89.4 keV. The coupling is eQVzz, for the excited level's tabulated quadrupole moment Q of +231 mb (Stone, IAEA, INDC(NDS)-0833, 2021).", "The isomer shift is against Ru metal, from the density at the nucleus by a straight line that is fitted to the measured shifts of 11 sites. Four of those are complex ions, which we calculated in salts of our own choice. We haven't compared this nucleus's calculated couplings with measured ones.", "Spin–orbit coupling is left out, which can move the gradients at and beside Ir. In our tests it moved some heavy elements' by next to nothing, and Bi's in Bi₂Se₃ by over half."], "structure": {"cell": {"a": 2.709, "c": 11.511}, "sites": [["Ru", "1a", 0, 0, 0], ["Ir", "1d", 0.5, 0.5, 0.5], ["Ir", "2g", 0, 0, 0.3332], ["Ir", "2h", 0.5, 0.5, 0.164]], "relaxed_in": "r²SCAN", "starting_structure": "a calculated one from the Alexandria database"}, "values": {"sites": {"Ru": {"isomer_shift_mm_per_s": -0.12, "quadrupole_coupling_mm_per_s": -0.08, "Vzz_1e21_V_per_m2": -1.04, "asymmetry": 0, "Vzz_axis": "along c"}}}, "ground_state": {"method": "r²SCAN", "program": "dft", "energy_above_hull_meV_per_atom": 14, "magnetic_order": "none"}, "notes_on_the_results": {"notes": ["By Löwdin's projections, Ru's d orbitals hold 7.19 electrons, and dxy + dx²−y² − (dxz + dyz)/2 − dz² is −0.01, with z along the axis of Vzz. These counts move charge from anions to cations, so they compare only between sites with like neighbours, and to about 0.03 electron. A positive imbalance makes Vzz more positive, but uneven p orbitals, which aren't counted, often outweigh it.", "The remaining notes are on the crystal's structure and ground state.", "The crystal lies 14 meV per atom above another structure of this formula, one from Alexandria in space group Cmmm."]}, "run_times": {"this_property": ["r²SCAN single point with electric field gradients (6 atoms, 4,410 k-points): 13 s on 16 vCPUs (AMD EPYC).", "r²SCAN single point with electric field gradients (6 atoms, 2,312 k-points): 25 s on 4 vCPUs (AMD EPYC).", "r²SCAN single point (6 atoms, 972 k-points): 18 s on 4 vCPUs (AMD EPYC).", "Together these used 6.3 vCPU-minutes."]}}